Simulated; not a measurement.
{"formula": "ScTiCuGa", "space_group": "F-43m", "property": "a calculation that gave no result", "of": {"calculation": "magnetocrystalline anisotropy", "settings": {"functional": "r2SCAN", "self-consistent": false}}, "method": {"name": "magnetocrystalline anisotropy, for the crystal as relaxed in r²SCAN", "program": "dft"}, "notes": ["The remaining notes are on the crystal's structure and ground state.", "r²SCAN can give a metal moments that are too large, or that the real one lacks, and can choose the wrong order."], "caution": "The crystal's structure or ground state is in some doubt; see the notes after the results.", "structure": {"cell": {"a": 6.417}, "sites": [["Sc", "4a", 0, 0, 0], ["Ti", "4b", 0.5, 0.5, 0.5], ["Cu", "4c", 0.25, 0.25, 0.25], ["Ga", "4d", 0.75, 0.75, 0.75]], "relaxed_in": "r²SCAN", "starting_structure": "a calculated one from the Open Quantum Materials Database"}, "ground_state": {"method": "r²SCAN", "program": "dft", "energy_above_hull_meV_per_atom": 80, "magnetic_order": "antiferromagnetic"}, "notes_on_the_results": {"notes": ["The anisotropy is not settled, since the spins' response to spin–orbit coupling could not be solved.", "The remaining notes are on the crystal's structure and ground state.", "In its magnetic order, a distortion strains the crystal by up to 1.4%, which is averaged out in the structure that is given."]}, "run_times": {"this_calculation": ["r²SCAN single point with force-theorem magnetic anisotropy, stopped by an error (8 atoms, 256 k-points, spin-polarised): 32 s on 16 vCPUs (Intel Xeon)."]}}